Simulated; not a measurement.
{"formula": "Li2CePN", "space_group": "I4/mcm", "property": "spin–orbit splittings at the band edges", "method": {"name": "r²SCAN with spin–orbit coupling", "program": "dft", "known_error": "In our tests on 11 semiconductors with no atom heavier than tellurium, r²SCAN's split-off energies were typically 5% under the measured ones (in Carrier and Wei, arXiv:cond-mat/0403409), while its gaps are usually too narrow, and its spin splittings have had only one test against measurement (Sakano et al., arXiv:1205.3005)."}, "notes": ["The bands, and so the gap, were made self-consistent with spin–orbit coupling, with no atom moved.", "The crystal has an inversion, which with time reversal keeps every level twofold, so no band's spins are split."], "values": {"r²SCAN_gap_without_the_coupling_eV": 0.54, "r²SCAN_gap_with_the_coupling_eV": 0.52, "valence_top_at": "Γ", "conduction_bottom_at": "Γ", "valence_spin_splitting_meV": 0, "valence_spin_splitting_coefficient_α_eV_Å": 0, "conduction_spin_splitting_meV": 0, "conduction_spin_splitting_coefficient_α_eV_Å": 0}, "structure": {"cell": {"a": 5.923, "c": 8.881}, "sites": [["Li", "8h", 0.1667, 0.6667, 0], ["Ce", "4a", 0, 0, 0.25], ["P", "4b", 0, 0.5, 0.25], ["N", "4c", 0, 0, 0]], "relaxed_in": "r²SCAN", "starting_structure": "a calculated one from the Alexandria database"}, "ground_state": {"method": "r²SCAN", "program": "dft", "energy_above_hull_meV_per_atom": 51, "magnetic_order": "none"}, "notes_on_the_results": {"notes": ["Without the coupling, the valence edge at Γ has three levels within 264 meV. With it, the second pair of levels there lies 281 meV lower than the first, and the third 299 meV lower. The closest fit to one threefold level has a split-off energy of 31 meV. That doesn't count as a value, since the fit misses one of the levels by 17 meV.", "Without the coupling, the conduction edge isn't a threefold level that lies clear of the other bands, so it gets no split-off energy.", "The remaining notes are on the crystal's structure and ground state.", "At its size, the gap in r²SCAN is typically 20 to 40% too narrow, by our tests, and can be under half the real one."]}, "run_times": {"this_property": ["r²SCAN+SOC single point with band energies (10 atoms, 5×5×5 k-mesh, with a search for the band edges over many further k-points): 11 s on 16 vCPUs (Intel Xeon)."]}}